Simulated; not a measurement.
{"formula": "BaSrPd2", "space_group": "Amm2", "property": "electric field gradients and quadrupole couplings", "method": {"name": "r²SCAN", "program": "our DFT code", "known_error": "In our tests on 74 crystals, 83 quadrupole couplings of various elements lay typically 10% from the measured ones, and within 25% four times in five, though small ones can be far off."}, "notes": ["The gradients are for atoms at rest. Vzz is the tensor's principal value of largest size. A coupling is the size of eQVzz/h, for the isotope's tabulated quadrupole moment Q (Stone, IAEA, INDC(NDS)-0833, 2021). A site's number counts its element's sites in the structure's order."], "caution": "Some of these results are doubtful; see the notes after them.", "values": {"sites": {"Ba": {"Vzz_1e21_V_per_m2": -2.47, "asymmetry": 0.8, "Vzz_axis": "along b", "isotope": "137Ba", "quadrupole_coupling_size_MHz": 14.1, "highest_NQR_line_MHz": 7.77}, "Sr": {"Vzz_1e21_V_per_m2": -3.24, "asymmetry": 0.16, "isotope": "87Sr", "quadrupole_coupling_size_MHz": 23.9, "highest_NQR_line_MHz": 3.97}, "Pd1": {"Vzz_1e21_V_per_m2": -6.26, "asymmetry": 0.95, "isotope": "105Pd", "quadrupole_coupling_size_MHz": 99.8, "highest_NQR_line_MHz": 26.6}, "Pd2": {"Vzz_1e21_V_per_m2": 7.96, "asymmetry": 0.09, "isotope": "105Pd", "quadrupole_coupling_size_MHz": 127, "highest_NQR_line_MHz": 38.0}}}, "structure": {"cell": {"a": 4.592, "b": 4.332, "c": 11.619}, "sites": [["Ba", "2a", 0, 0, 0], ["Sr", "2b", 0.5, 0, 0.276], ["Pd", "2a", 0, 0, 0.7133], ["Pd", "2b", 0.5, 0, 0.5736]], "relaxed_in": "r²SCAN", "starting_structure": "a calculated one from the Alexandria database"}, "ground_state": {"method": "r²SCAN", "program": "our DFT code", "energy_above_hull_meV_per_atom": 12, "magnetic_order": "none"}, "notes_on_the_results": {"notes": ["The gradient at Pd1 and Pd2 is what is left of large parts that cancel. In our repeats of gradients over 0.3 × 10²¹ V/m² that passed our other checks, our DFT code's and VASP's sizes differed by over a quarter at 3 of 36 sites of Pd and 12 of 55 of Pt.", "At Sr, Pd1 and Pd2, a coarser mesh of k-points may change the gradient by up to a quarter, or by 0.04 × 10²¹ V/m² where it is small.", "Where the asymmetry is near 1, Vzz's sign and axis say little."]}, "run_times": {"this_property": ["Our DFT code, r²SCAN single point with electric field gradients, 2 runs (4 atoms): 21 s (3,600 k-points) and 43 s (8,712 k-points) on 16 vCPUs (AMD EPYC)."]}}